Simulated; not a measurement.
{"formula": "Mo3Ga", "space_group": "Pm-3n", "property": "relaxed structure and ground state", "method": {"name": "MS2", "program": "VASP 6.6.1", "in_general": "The crystal is relaxed with density functional theory in VASP, a plane-wave PAW code, using MS2, a meta-GGA functional, with spin. DFT starts from a learned potential's guess (PET-MAD or PET-OMat) where that lies near the starting structure, and from the starting structure too where the guess goes far. A few collinear magnetic orders are tried wherever a moment survives, and the relaxation keeps the starting symmetry unless such an order lowers it. All this is at 0 K, for perfectly ordered crystals, without zero-point energy, spin–orbit coupling, a Hubbard U or long-range dispersion forces. VASP gives the energies, forces and stresses, and our own optimiser moves the atoms and the cell, with the stress corrected for the finite cutoff. In our tests, runs on one structure settled in states up to 0.17 eV per atom apart, and volumes were up to 8% too small."}, "values": {"volume_Å3_per_atom": 14.93, "density_g_per_cm3": 9.94, "formation_energy_eV_per_atom": -0.186, "band_gap_eV": 0.0, "magnetic_order": "none"}, "structure": {"cell": {"a": 4.925}, "sites": [["Mo", "6c", 0.25, 0, 0.5], ["Ga", "2a", 0, 0, 0]], "relaxed_in": "MS2", "starting_structure": "a measured one from the Crystallography Open Database", "before_relaxation": {"space_group": "Pm-3n", "cell": {"a": 4.945}, "sites": [["Mo", "6c", 0.25, 0, 0.5], ["Ga", "2a", 0, 0, 0]]}}, "measured": ["Measured at 300 K: a = 4.945 Å (Routledge et al., Chemistry of Materials, 2021; COD 4003990). The relaxed volume is 1.2% smaller."], "notes_on_the_results": {"notes": ["Relaxed Mo₃Ga: space group Pm-3n, 8 atoms in the primitive cell, 14.93 Å³ per atom, 9.94 g/cm³", "Neighbours: Mo has 10 Mo (2 at 2.46 and 8 at 3.02 Å) and 4 Ga at 2.75 Å. Ga has 12 Mo at 2.75 Å [icosahedron].", "Formation energy: −0.186 eV per atom, from bcc Mo (space group Im-3m) and α-Ga (space group Cmce).", "Magnetism: no moments. No lower state came from starting with parallel spins.", "Band gap (MS2): none, so it is a metal. The density of states at the Fermi level, averaged over about 0.1 eV, is 0.45 per eV per atom."]}, "run_times": {"this_calculation": ["VASP, MS2 single point, 4 runs (8 atoms): from 1.9 min (256 k-points, light settings) to 4.3 min (256 k-points, spin-polarised, light settings) on 4 vCPUs, summing to 13 min.", "The learned potential PET-OMat, finite-difference Hessian to precondition DFT's relaxation (8 atoms): 8 s on 4 vCPUs (Intel Xeon).", "VASP, MS2 relaxation (8 atoms, 256 k-points, 3 steps): 3.5 min on 16 vCPUs (Intel Xeon).", "VASP, MS2 single point with band energies (8 atoms, 500 k-points, bands at 72 k-points): 3.7 min on 16 vCPUs (AMD EPYC).", "Together these used 2.8 vCPU-hours."]}}